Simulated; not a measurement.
{"material": "amorphous WO₃", "defect": "interstitial Li", "method": "These results are calculated by density functional theory, in the hybrid HSE06 unless a key names another functional. The film is modelled by 6 periodic cells, with no surface, which were chosen from 7 for a low energy and a wide gap. First the learned potential PET-MAD-S 1.6 quenched them from the melt at about 70 K/ps, with springs to keep hot anions from pairing. r²SCAN then aged each by keeping whichever of over 100 local disturbances lowered it, and r²SCAN+rVV10 relaxed it to zero stress. Plain r²SCAN then relaxed its atoms once more. Each site is a random hollow of a cell. The film only relaxes about the defect, and isn't melted or annealed with it, so an impurity that was there during growth may be bonded otherwise. The search can move the defect by a bond or more, and to another place at each charge. Our plane-wave PAW DFT code relaxed each charge at fixed volume and spin, first in r²SCAN (500 eV) from distorted starts and from the neighbouring charges' structures, and then in HSE06 (450 eV) from the best of those, at Γ. Spin–orbit coupling and zero-point motion are left out. Charged cells have Kumagai and Oba's correction, and vertical levels that of Gake et al., both in our own code, with the film's dielectric constants from perturbation theory in r²SCAN, at Γ in one to three of its cells.", "known_error": "In our tests, mostly on vacancies, H and main-group guests in oxides and nitrides, a site's thermodynamic level in HSE06 moved by 0.05 eV in VASP at the same structures (root mean square), by 0.2 in a cell four times as large, and by 0.2 with 60% more starts, which moved a mean of six sites by 0.1. Most hardly moved, and a few by 1 eV or more. Those starts moved HSE06's vertical levels by 0.4 eV, and formation energies in both HSE06 and r²SCAN by 0.2, apart from two sites in Si₃N₄. Where we compared them, HSE06's gaps of such cells lay from about 1.5 eV under measured ones (SiO₂ and AlN) to about 1 over (Nb₂O₅), so whether a level near an edge is in a real film's gap isn't settled.", "check_against_measurements": "In HSE06, eleven vertical levels in amorphous oxides were 0.9 eV from measured absorption, photoemission and detrapping energies (root mean square), which misses our bar of 0.6, though an absorption also has the attraction that these leave out. The error in a change was 1.2 eV, against 2.1 for predicting none. HSE06's thermodynamic levels in two silicate glasses failed against redox potentials in melts: under 80% of pairs were in order, and changes were worse than predicting none. A melt compensates each charge and these cells don't, and the errors follow the defect's charge, by about 1 eV for each unit.", "definitions": "A level is the Fermi level at which two relaxed charges are equal in energy, whatever barrier lies between them. A vertical level keeps the atoms of its first charge, and has no attraction between electron and hole. Each method's edges are its own highest filled and lowest empty levels of the same cell with nothing added. They can be tail states, and they and the film's own traps can lie on the miscoordinated atoms that a fast quench leaves. U is the level at which a charge gains an electron less that at which it loses one. It is given only at sites where every carrier is on or beside the defect, and the spin on the Li changes in both steps with no bond between anions made or broken, so its mean needn't be the difference of the mean levels. A carrier counts as spread if under about half of it lies in a sphere of 15 atoms' volume. So small a cell can't hold a shallow, hydrogen-like state. A state with no unpaired electron is spin-restricted. Each method has its own state of each charge, which is the lowest that it found, except that one with a spread carrier has to be 0.7 eV lower to count, and one with a carrier trapped elsewhere 0.5 eV. Charges that weren't tried can be lower, as the film itself can trap further carriers. A bond is any contact within 0.45 Å of the covalent radii's sum that no third atom bridges at over 80°. Formation energies have the Fermi level at the method's own valence edge, and exchange atoms with bcc Li. They leave out what the glass itself gained, where undoing the defect shows a gain. If the Li held all the change, its formal valence would be the charge. An atom's spin or share is that in its Voronoi cell.", "charges_tried": ["+1", "0"], "site": "6 of 6", "place_angstrom": [0.88, 4.07, 11.06], "the_host_cells_atoms_by_number_of_bonds_in_r2scan": {"O": {"1": 21, "2": 57, "3": 3}, "W": {"4": 4, "5": 10, "6": 13}}, "structure_before_relaxing_made_from_the_r2scan_host": {"lattice_angstrom": [[12.818, -0.626, 0.386], [-0.634, 13.418, -0.146], [0.397, -0.143, 13.068]], "positions_angstrom": {"O1": [1.51, 5.16, 4.54], "O2": [4.55, 10.48, 3.05], "O3": [9.74, 9.79, 2.03], "O4": [10.99, 12.22, 1.37], "O5": [0.11, 6.34, 6.6], "O6": [12.67, 10.28, 1.4], "O7": [3.08, 13.55, 7.87], "O8": [0.74, 8.16, 2.77], "O9": [7.07, 10.0, 2.17], "O10": [9.64, 12.09, 12.38], "O11": [1.46, 9.26, 10.87], "O12": [0.06, 8.62, 5.39], "O13": [5.07, 10.85, 0.42], "O14": [7.03, 4.53, 1.47], "O15": [9.37, 3.43, 2.21], "O16": [4.3, 1.3, 5.7], "O17": [1.73, 8.74, 7.62], "O18": [1.25, 0.39, 7.02], "O19": [3.68, 3.66, 4.48], "O20": [5.0, 13.12, 2.47], "O21": [11.99, 0.79, 12.95], "O22": [4.02, 8.7, 11.58], "O23": [7.78, 6.25, 3.57], "O24": [12.68, 12.21, 3.57], "O25": [4.4, 11.35, 11.08], "O26": [12.05, 1.22, 8.35], "O27": [1.98, 10.83, 3.9], "O28": [2.11, 11.34, 6.67], "O29": [3.83, 9.26, 5.94], "O30": [6.47, 2.17, 0.2], "O31": [-1.19, 9.17, 7.66], "O32": [0.16, 3.59, 6.24], "O33": [1.64, 0.34, 9.79], "O34": [12.13, 8.07, 13.01], "O35": [10.97, 7.43, 2.47], "O36": [5.68, 8.25, 3.86], "O37": [4.65, 11.35, 7.49], "O38": [1.65, 1.95, 4.9], "O39": [4.26, 2.11, 2.54], "O40": [10.07, 9.41, 12.48], "O41": [11.84, 9.55, 3.78], "O42": [2.25, 11.33, 9.26], "O43": [6.48, 0.33, 7.08], "O44": [8.61, 3.79, -0.59], "O45": [3.12, 0.14, 3.64], "O46": [8.27, 9.63, 4.52], "O47": [7.62, 7.46, 6.26], "O48": [11.5, 10.67, 6.2], "O49": [10.76, 1.0, 2.56], "O50": [3.85, 9.32, 8.99], "O51": [3.88, 8.53, 1.45], "O52": [2.83, 11.77, 1.5], "O53": [11.77, -0.79, 10.61], "O54": [11.85, 0.47, 5.69], "O55": [2.2, 6.17, 1.03], "O56": [5.01, 5.5, 3.34], "O57": [4.21, 12.28, 4.95], "O58": [10.28, 10.19, 9.89], "O59": [10.66, 4.45, 6.4], "O60": [8.38, 12.39, 1.83], "O61": [3.65, 6.07, 6.01], "O62": [10.01, 11.61, 3.8], "O63": [8.9, 14.14, 9.65], "O64": [2.97, 7.12, 3.47], "O65": [6.19, 7.43, 1.42], "O66": [2.41, 10.97, 12.31], "O67": [12.0, 5.85, 4.47], "O68": [-0.27, 11.7, 8.21], "O69": [11.75, 3.27, 4.19], "O70": [9.22, 2.01, 4.72], "O71": [12.84, 6.61, 9.52], "O72": [7.07, 1.95, 2.59], "O73": [10.3, 7.69, 5.16], "O74": [7.84, -1.38, 4.37], "O75": [8.83, 7.29, 0.8], "O76": [4.69, 13.44, 13.09], "O77": [9.98, 12.03, 7.99], "O78": [1.44, 8.76, 0.42], "O79": [9.42, 1.2, 13.67], "O80": [9.31, 9.51, 7.31], "O81": [12.42, 10.51, 11.88], "W82": [10.42, 0.08, 0.76], "W83": [8.84, 8.55, 5.81], "W84": [10.17, 8.3, 1.12], "W85": [11.03, 10.37, 7.79], "W86": [3.24, 5.53, 4.47], "W87": [8.04, 2.96, 0.77], "W88": [10.68, 10.76, 11.52], "W89": [5.53, 9.05, 2.37], "W90": [1.42, 12.69, 8.39], "W91": [2.29, 7.68, 1.8], "W92": [10.35, 13.43, 9.11], "W93": [3.25, 9.88, 10.64], "W94": [4.38, 12.97, 6.67], "W95": [8.23, 11.22, 3.16], "W96": [5.67, 1.24, 1.8], "W97": [0.79, 9.82, 12.6], "W98": [4.19, 11.71, 12.94], "W99": [12.21, 4.47, 5.7], "W100": [10.27, 2.46, 3.47], "W101": [3.35, 1.84, 4.35], "W102": [12.07, 7.75, 4.24], "W103": [3.25, 11.8, 3.35], "W104": [0.23, 1.73, 6.3], "W105": [11.56, 11.19, 2.84], "W106": [6.52, 5.95, 2.47], "W107": [3.18, 10.04, 7.29], "W108": [0.15, 7.91, 7.59], "Li109": [0.88, 4.07, 11.06]}}, "gap_in_hse06_ev": 3.77, "gap_in_r2scan_ev": 2.73, "levels": [{"charges": "+1/0", "above_valence_edge_in_hse06_ev": 3.35, "below_conduction_edge_in_hse06_ev": 0.42, "above_valence_edge_in_r2scan_ev": 2.63, "notes_on_hse06": ["Here a carrier lies mainly on the film's atoms beyond the defect's first neighbours at charge 0, in a trap that the film has anyway or that the defect made."]}], "states_in_hse06": [{"charge": "+1", "unpaired_electrons": 0, "lowest_of_the_charges_tried_at_fermi_levels": "below 3.35 eV", "formation_energy_in_r2scan_ev": -5.54, "correction_included_in_hse06_ev": 0.1, "bonds_of_the_added_Li": "O at 1.87, O at 1.88, O at 1.91 Å", "unpaired_electrons_tried_in_either_method": [0], "starts": {"HSE06": 1, "r²SCAN": 6}, "largest_force_ev_per_angstrom": 0.04, "relaxed_positions_of_atoms_that_moved_over_0.15_angstrom": {"O1": [1.56, 5.29, 4.76], "O3": [9.75, 9.59, 2.01], "O4": [11.09, 12.03, 1.24], "O5": [-0.01, 6.38, 6.74], "O6": [12.74, 10.12, 1.39], "O7": [2.72, 13.65, 7.67], "O10": [9.89, 11.99, 12.17], "O13": [5.01, 11.0, 0.28], "O14": [7.21, 4.4, 1.63], "O15": [9.58, 3.08, 2.35], "O17": [1.56, 8.79, 7.75], "O18": [0.8, 0.5, 6.84], "O21": [12.18, 0.62, 12.84], "O22": [4.11, 8.81, 11.48], "O25": [4.23, 11.51, 11.02], "O26": [11.25, 1.24, 7.38], "O28": [1.75, 11.37, 6.72], "O29": [3.53, 9.36, 5.91], "O30": [6.69, 2.07, 0.23], "O31": [-1.31, 9.29, 7.6], "O33": [1.28, 0.55, 9.63], "O34": [12.13, 7.89, 13.09], "O35": [11.03, 7.3, 2.56], "O36": [5.66, 8.37, 3.96], "O37": [4.31, 11.47, 7.45], "O40": [9.88, 9.04, 12.5], "O42": [1.97, 11.58, 9.32], "O43": [6.27, 0.39, 7.17], "O44": [8.86, 3.74, -0.37], "O48": [11.22, 10.83, 6.24], "O49": [10.95, 0.82, 2.4], "O50": [3.66, 9.51, 8.94], "O53": [11.18, 0.66, 10.18], "O54": [11.89, 0.76, 4.88], "O55": [2.22, 6.08, 1.18], "O60": [8.54, 12.19, 1.6], "O61": [3.85, 6.0, 6.08], "O62": [10.07, 11.53, 3.65], "O63": [8.11, 14.42, 8.75], "O65": [6.21, 7.37, 1.57], "O68": [-0.52, 11.83, 8.23], "O70": [9.38, 1.73, 4.74], "O71": [12.56, 6.77, 9.62], "O74": [7.96, -1.31, 4.14], "O75": [8.86, 7.0, 0.97], "O77": [9.68, 12.01, 8.15], "O78": [1.47, 8.61, 0.42], "O79": [9.6, 1.07, 13.63], "O80": [9.15, 9.49, 7.31], "O81": [12.29, 10.27, 11.9], "W82": [10.57, -0.01, 0.71], "W84": [10.17, 8.06, 1.19], "W85": [10.78, 10.48, 7.82], "W87": [8.23, 2.87, 0.91], "W88": [10.55, 10.39, 11.61], "W90": [1.15, 12.78, 8.34], "W92": [9.67, 13.81, 8.57], "W94": [4.18, 13.09, 6.62], "W95": [8.29, 11.14, 3.01], "W97": [0.8, 9.62, 12.63], "W98": [4.11, 11.83, 12.9], "W100": [10.54, 2.14, 3.61], "W104": [0.0, 1.78, 5.91], "W106": [6.63, 5.86, 2.54], "W107": [2.91, 10.13, 7.26], "W108": [-0.04, 7.99, 7.67], "Li109": [-0.01, 1.46, 10.69]}}, {"charge": "0", "unpaired_electrons": 1, "carriers": "some trapped elsewhere in the film", "lowest_of_the_charges_tried_at_fermi_levels": "above 3.35 eV", "formation_energy_in_r2scan_ev": -2.91, "bonds_of_the_added_Li": "O at 1.86, O at 1.88, O at 1.90 Å", "atoms_with_most_spin": [{"atom": "W97", "spin": 0.58, "from_the_added_atom_angstrom": 5.8, "bonds": "O at 1.81, O at 1.89, O at 1.92, O at 1.93, O at 2.10, O at 2.10 Å"}, {"atom": "W91", "spin": 0.12, "from_the_added_atom_angstrom": 7.8, "bonds": "O at 1.69, O at 1.85, O at 1.86, O at 1.92, O at 1.95 Å"}], "unpaired_electrons_tried_in_either_method": [1], "starts": {"HSE06": 2, "r²SCAN": 12}, "largest_force_ev_per_angstrom": 0.038, "relaxed_positions_of_atoms_that_moved_over_0.15_angstrom": {"O1": [1.48, 5.3, 4.72], "O3": [9.79, 9.62, 2.0], "O4": [11.1, 12.03, 1.24], "O5": [0.0, 6.38, 6.75], "O6": [12.74, 10.13, 1.39], "O7": [2.7, 13.7, 7.64], "O8": [0.75, 7.99, 2.85], "O10": [9.9, 12.02, 12.15], "O14": [7.22, 4.37, 1.64], "O15": [9.59, 3.07, 2.36], "O16": [4.25, 1.44, 5.58], "O17": [1.56, 8.82, 7.73], "O18": [0.77, 0.5, 6.86], "O19": [3.5, 3.7, 4.19], "O21": [12.21, 0.63, 12.86], "O22": [4.13, 8.71, 11.45], "O23": [7.82, 6.18, 3.72], "O26": [11.24, 1.26, 7.38], "O28": [1.74, 11.41, 6.72], "O29": [3.56, 9.41, 5.92], "O30": [6.71, 2.07, 0.21], "O31": [-1.31, 9.33, 7.58], "O33": [1.3, 0.57, 9.64], "O34": [12.06, 7.85, 13.12], "O35": [10.96, 7.3, 2.64], "O36": [5.66, 8.33, 3.99], "O37": [4.31, 11.53, 7.46], "O38": [1.62, 1.92, 4.73], "O39": [4.4, 2.11, 2.46], "O40": [9.79, 9.1, 12.52], "O42": [2.0, 11.61, 9.31], "O43": [6.24, 0.47, 7.15], "O44": [8.88, 3.74, -0.37], "O48": [11.22, 10.9, 6.26], "O49": [10.94, 0.81, 2.42], "O50": [3.68, 9.53, 8.93], "O53": [11.19, 0.73, 10.19], "O54": [11.85, 0.75, 4.89], "O55": [2.32, 6.06, 1.11], "O56": [5.12, 5.45, 3.43], "O59": [10.7, 4.31, 6.55], "O60": [8.54, 12.18, 1.57], "O61": [3.79, 5.97, 6.01], "O62": [10.06, 11.53, 3.66], "O63": [8.11, 14.46, 8.76], "O65": [6.24, 7.33, 1.61], "O67": [11.89, 5.84, 4.62], "O68": [-0.52, 11.85, 8.26], "O70": [9.35, 1.74, 4.75], "O71": [12.55, 6.8, 9.57], "O72": [7.19, 1.8, 2.6], "O74": [7.95, -1.35, 4.11], "O75": [8.9, 6.97, 0.91], "O77": [9.69, 12.05, 8.2], "O78": [1.47, 8.57, 0.43], "O79": [9.62, 1.07, 13.62], "O80": [9.15, 9.55, 7.32], "O81": [12.26, 10.25, 11.89], "W82": [10.59, -0.02, 0.71], "W84": [10.18, 8.05, 1.2], "W85": [10.77, 10.51, 7.83], "W87": [8.24, 2.86, 0.91], "W88": [10.52, 10.39, 11.61], "W90": [1.15, 12.8, 8.34], "W92": [9.68, 13.85, 8.59], "W94": [4.16, 13.14, 6.6], "W95": [8.29, 11.11, 2.98], "W97": [0.76, 9.66, 12.6], "W100": [10.53, 2.13, 3.62], "W101": [3.31, 1.87, 4.18], "W104": [0.0, 1.77, 5.89], "W106": [6.63, 5.82, 2.58], "W107": [2.92, 10.17, 7.27], "W108": [-0.03, 8.02, 7.62], "Li109": [0.0, 1.46, 10.71]}}]}